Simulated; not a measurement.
{"formula": "Tl4As", "space_group": "P4/nbm", "property": "relaxed structure and formation energy", "method": {"name": "r²SCAN+rVV10", "program": "our DFT code"}, "notes": ["The values with spin–orbit coupling rest on a further run, with no atom moved. All the others leave it out. In our tests on six compounds, our DFT code and VASP differed by 0.01 eV per atom on average in the coupling's effect on the formation energy.", "The hull is built from a list of measured and predicted phases of these elements, in the same method. Most of those were relaxed by a learned potential and then loosely by DFT, which in a few left the potential's cell as it was.", "Without spin–orbit coupling, which lowers free atoms of Tl, Pb, Bi and Po, the cohesive energy is too high.", "The states at the Fermi level are averaged over about 0.1 eV.", "The formation energy is relative to hcp Tl and grey As."], "structure": {"origin_choice": 2, "cell": {"a": 6.733, "c": 6.529}, "sites": [["Tl", "8m", 0.0746, 0.9254, 0.2702], ["As", "2a", 0.25, 0.25, 0]], "relaxed_in": "r²SCAN+rVV10", "before_relaxation": {"source": "a calculated one from the Alexandria database", "space_group": "P2/c", "cell": {"a": 6.675, "b": 6.909, "c": 6.854, "beta": 91.56}, "sites": [["Tl", "4g", 0.2661, 0.072, 0.4308], ["Tl", "4g", 0.2687, 0.4305, 0.0767], ["As", "2e", 0, 0.7512, 0.25]]}}, "values": {"formation_energy_eV_per_atom": 0.009, "energy_above_hull_meV_per_atom": 27, "cohesive_energy_eV_per_atom": 2.49, "band_gap_eV": 0.0, "states_at_fermi_level_per_eV_per_atom": 0.35, "unenhanced_sommerfeld_coefficient_mJ_per_K2_per_mol_of_atoms": 0.84, "density_g_per_cm3": 10.01, "volume_Å3_per_atom": 29.6, "magnetic_order": "none", "formation_energy_with_spin_orbit_eV_per_atom": 0.039, "band_gap_with_spin_orbit_eV": 0.0, "states_at_fermi_level_with_spin_orbit_per_eV_per_atom": 0.38, "dimensions_of_bonding": 3, "is_polar": false, "nearest_neighbours_Å": {"Tl–As": 3.05}, "neighbours": {"Tl": "2 As at 3.05 Å and 6 Tl (1 at 3.32, 1 at 3.34 and 4 at 3.51 Å)", "As": "8 Tl at 3.05 Å"}, "lowest_mixture_of_other_formulas": [{"formula": "Tl2As", "space_group": "C2/m", "share_of_atoms": 0.6, "formation_energy_eV_per_atom": -0.029, "structure_is_by_analogy": true}, {"formula": "Tl", "share_of_atoms": 0.4}], "energy_above_that_mixture_meV_per_atom": 27}, "notes_on_the_results": {"notes": ["DFT reaches this structure both by itself and after a learned potential has taken the relaxation's first steps. No distortion of lower symmetry was looked for, except any that an order of spins or orbitals brings, so the crystal may be unstable against one.", "The crystal's relaxation began in space group P2/c with 10 atoms in the primitive cell, and ended within 0.03 Å of the higher symmetry of space group P4/nbm.", "Another structure of this formula, one from Alexandria in space group P2/c, lies 1 meV per atom above the crystal, which counts as a tie, and has nearly the same volume.", "No moments survive from a start with parallel spins."], "on_the_method": {"known_error": "On compounds with a large volume per atom in our tests, it missed measured formation enthalpies by 0.06 eV per atom and volumes by 1.7% on average. Its competing phases and elements may have used any of our builds. Put on one zero, their energies agreed within 0.13 meV per atom in nine of ten, but about one magnetic run in fifty ended in another state."}}, "run_times": {"relaxation_and_ground_state": ["The learned potential PET-MAD, first guess at the structure, which DFT may not use (10 atoms): 15 s on 4 vCPUs (AMD EPYC).", "Our DFT code, r²SCAN+rVV10 single point, 3 runs (10 atoms): from 13 s (36 k-points, spin-polarised) to 23 s (108 k-points, light settings) on 4 vCPUs (Intel Xeon), summing to 49 s.", "Our DFT code, r²SCAN+rVV10 single point (10 atoms, 108 k-points, spin-polarised, light settings): 13 s on 16 vCPUs (Intel Xeon).", "Our DFT code, r²SCAN+rVV10 relaxation, 4 runs (10 atoms): from 9 s (48 k-points, 5 steps) to 32 s (128 k-points, 11 steps) on 16 vCPUs (Intel Xeon), summing to 75 s.", "Our DFT code, r²SCAN+rVV10 single point with band energies (10 atoms, 150 k-points, bands at 236 k-points): 17 s on 16 vCPUs (Intel Xeon).", "Our DFT code, r²SCAN+rVV10 single point with density of states (10 atoms, 54 k-points, 432-point k-mesh for the density of states): 13 s on 16 vCPUs (Intel Xeon).", "Our DFT code, r²SCAN+rVV10+SOC single point with density of states (10 atoms, 54 k-points, 432-point k-mesh for the density of states): 41 s on 16 vCPUs (Intel Xeon).", "Together these used 47 vCPU-minutes."]}}